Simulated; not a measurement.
{"step": "SiH3Cl* → SiH2Cl* + H*", "face": "TiSi(210)", "about": "Part of a network of reactions for the thermal atomic layer deposition of TiSi on itself. The slab was cut from the crystal at rev-vdW-DF2's lattice (a = 6.520, b = 3.632, c = 4.994 Å), and is 8.2 Å thick, with its lowest 56% of atoms held and Si outermost. In rev-vdW-DF2 it had the lowest surface energy of 38 endings of 9 low-index faces that aren't polar, each in its smallest cell, at chemical potentials midway between those of the film's equilibria with its two neighbouring solids. In rev-vdW-DF2's tests of this slab with Cl, CO and an adatom, a finer k-mesh than the energies' moved an energy of adsorption by up to 0.005 eV (0.3%), a wider cell (where the site was the same) by 0.006 eV (0.4%), and more held layers by 0.03 eV (1.6%), where the percentages are of those energies' mean size.", "method": "Plane-wave PAW DFT in our DFT code. rev-vdW-DF2 made the structures and vibrations, from starts that learned potentials proposed, and r²SCAN+rVV10, optB88-vdW and RPBE are single points on those structures. optB88-vdW is close kin to rev-vdW-DF2, so their agreement shows little, and RPBE has no dispersion, so it binds large fragments too weakly. A star marks what is adsorbed. Each fragment is alone in its cell on a clean face, where a film that grows is crowded and rough. Energies are electronic, with no zero-point energy unless they say so. The slab is Ti32Si32, with its lowest 36 atoms held, in a cell of 0.97 nm² by 25 Å, with a dipole correction. Its k-mesh is 2×2 shifted for structures and 3×3 shifted for energies, which are extrapolated from a Gaussian smearing of 0.2 eV. Each energy had a search for lower electronic states. rev-vdW-DF2's also tested for a magnet, and the other methods have spin only where it found one. Wavenumbers are with the slab held still, so by the reduced mass the stretch of a bond to one of its atoms is too low, by up to about half where that atom is much the lighter. Reactants and products are each at their lowest found, and apart, from runs that aren't among those timed here. For a metal complex that any cycle doses, a whole silane, H2, O2, O3 and N2O, that is only among the forms in which it lands from the gas. Free molecules and solids were relaxed in rev-vdW-DF2 too, in cells and meshes of their own, and each method has one cutoff for them and the slab. Atoms count as bonded within 1.22 times the sum of their covalent radii plus 0.1 Å, and hollows of different stacking aren't told apart.", "search": "The learned potential PET-MAD began 18 scans and 40 guesses with the bonds half made, and refined the lowest, which it also tried at 24 other places. Another learned potential climbed from 32 copies of the lowest tops. DFT tried 3 of the lowest paths, and a lower one may exist. Moves between sites and conformers are taken to be faster than the step. One calculator jumped between all these structures, which is the likely cause of any warning on its trajectory's energy.", "known_errors": ["Against 15 barriers of small molecules on Ru, Rh, Ir and NiAl, derived from measurements (three are those of functionals that match molecular beams, one of them RPBE), the mean absolute error was 0.41 eV (46% of the mean size) in rev-vdW-DF2, 0.50 (55%) in r²SCAN+rVV10, 0.35 (39%) in optB88-vdW and 0.16 (18%) in RPBE. On average rev-vdW-DF2 put the 7 from the gas 0.56 eV (77%) too low, the 5 splittings on the surface 0.29 eV (31%) too low and the 3 recombinations 0.28 eV (22%) too high. In rev-vdW-DF2, 29 differences between them of over 0.2 eV (0.87 on average) were 58% off, and 86% had the right sign. So rev-vdW-DF2 missed our pass mark (0.2 eV and 25%, with differences under 50% off and 85% right in sign). RPBE met it. Trends between faces are barely tested. No measured case had a halogen, a precursor or a large ligand, or was on Mo or a silicide.", "A random 162 steps were searched again on PET-MAD alone, about three times as hard and from another seed. In rev-vdW-DF2 its top was over 0.1 eV lower (about 14% of a typical barrier) in 24, and that much higher in 11. Only 10 of the lower ones were converged saddles that lead to the products, and those were at most 0.5 eV lower.", "As a test of the program alone, VASP made r²SCAN+rVV10 single points on the same structures for 1099 steps of smaller fragments without spin. Its barriers differed from our DFT code's by a mean 0.004 eV (0.6% of their mean size), and by at most 0.03."], "outcome": "The top is a saddle that was converged on DFT's forces, with a negative curvature along its mode. DFT relaxations from its two sides gave the structures before and after it. Those could stop at 0.05 eV/Å, so either may be a shelf and no true minimum.", "top_above_the_reactants_eV": {"rev-vdW-DF2": 0.15, "r²SCAN+rVV10": 0.2, "optB88-vdW": 0.16, "RPBE": 0.16, "range": "0.05 eV, 30% of their mean size (0.05 eV without RPBE)"}, "top_above_the_free_molecule_eV": {"rev-vdW-DF2": -1.3, "r²SCAN+rVV10": -1.27, "optB88-vdW": -1.18, "RPBE": -0.36, "range": "0.94 eV, 91% of their mean size (0.12 eV without RPBE)", "signs": "agree"}, "reaction_energy_eV": {"rev-vdW-DF2": 0.0, "r²SCAN+rVV10": 0.03, "optB88-vdW": -0.01, "RPBE": 0.03, "range": "0.04 eV, of values near zero (0.04 eV without RPBE)", "signs": "too near zero to tell"}, "rates": {"about": "By transition-state theory, at kT/h over the highest in free energy of the top and the two sides, with no tunnelling, diffusion or count of equivalent paths. Where two fragments meet, a constant is per site, and is to be multiplied by both coverages. The adsorbate's atoms vibrate harmonically on a rigid slab, with imaginary modes and those under 50 cm⁻¹ raised to that, which understates the entropy of what is loosely bound.", "°C": [200, 300, 400], "forward": {"rev-vdW-DF2_zero_point_change_to_the_top_eV": -0.09, "rev-vdW-DF2_prefactor_over_the_top_at_300_°C_per_s": "1.6e+13", "log10_rate_constant_per_s": {"rev-vdW-DF2": [12.5, 12.7, 12.8], "r²SCAN+rVV10": [12.0, 12.3, 12.5], "optB88-vdW": [12.4, 12.6, 12.8], "RPBE": [12.4, 12.6, 12.8], "range": [0.5, 0.4, 0.3], "range_without_RPBE": [0.5, 0.4, 0.3]}}, "backward": {"rev-vdW-DF2_zero_point_change_to_the_top_eV": -0.05, "rev-vdW-DF2_prefactor_over_the_top_at_300_°C_per_s": "1.1e+13", "log10_rate_constant_per_s": {"rev-vdW-DF2": [11.9, 12.1, 12.3], "r²SCAN+rVV10": [11.8, 12.0, 12.2], "optB88-vdW": [11.7, 12.0, 12.2], "RPBE": [12.1, 12.3, 12.5], "range": [0.4, 0.3, 0.3], "range_without_RPBE": [0.2, 0.1, 0.1]}}, "from_the_gas": {"about": "Of an ideal gas that is trapped at every collision, and then either leaves or takes this step, on 15 sites a nm².", "collisions_per_site_and_s_at_10_Pa": [9900.0, 9000.0, 8300.0], "log10_chance_per_collision": {"rev-vdW-DF2": [0.0, 0.0, 0.0], "r²SCAN+rVV10": [0.0, 0.0, 0.0], "optB88-vdW": [0.0, 0.0, 0.0], "RPBE": [-0.1, -0.4, -0.7], "range": [0.1, 0.4, 0.7], "range_without_RPBE": [0.0, 0.0, 0.0]}}}, "in_rev-vdW-DF2": {"apart": {"SiH3Cl*": "Si to 1 Si and 2 Ti; H to 1 Ti (×2); Cl to 1 Ti", "H*": "H to 1 Si and 2 Ti", "SiH2Cl*": "Si to 2 Si and 2 Ti; H to 1 Ti; Cl to 1 Ti"}, "along_the_path": {"before": {"eV_against_the_top_on_the_structures_mesh": -0.14, "parting_Si1–H4_Å": 1.65, "bonded": "Si to 1 Si and 2 Ti; H to 1 Ti (×2); Cl to 1 Ti"}, "top": {"eV_against_the_top_on_the_structures_mesh": 0.0, "parting_Si1–H4_Å": 2.07, "bonded": "Si to 1 Si and 2 Ti; H to 1 Ti (×2); Cl to 1 Ti"}, "after": {"eV_against_the_top_on_the_structures_mesh": -0.11, "parting_Si1–H4_Å": 2.7, "bonded": "Si to 1 Si and 2 Ti; H to 1 Ti; H to 2 Ti; Cl to 1 Ti"}}, "at_the_top": {"bonds_to_the_slab_Å": {"Si1–Ti(s)": [2.49, 2.75], "Si1–Si(s)": [2.86], "H3–Ti(s)": [1.99], "H4–Ti(s)": [1.83], "Cl5–Ti(s)": [2.68]}, "own_bonds_Å": {"Si1–H2": 1.49, "Si1–H3": 1.61, "Si1–Cl5": 2.3}, "bader_charge_e": -0.92, "bader_charges_e": {"Si1": 1.46, "H2": -0.62, "H3": -0.65, "H4": -0.39, "Cl5": -0.71}, "work_function_eV": {"clean": 4.59, "with_it": 4.78}, "d_band_centre_of_the_bonded_atoms_when_clean_eV": 1.03, "largest_move_of_a_slab_atom_Å": 0.22, "wavenumbers_cm-1": "613i 93 99 137 206 258 301 412 540 661 722 1151 1400 1554 2133", "structure_Å": "Si1 0.00 0.00 1.45; H2 0.47 0.61 2.73; H3 -1.56 0.37 1.57; H4 1.94 -0.12 0.73; Cl5 -0.04 -2.17 2.19; Ti(s) 0.99 -0.17 -0.83; Ti(s) -1.86 1.05 -0.28; Si(s) 0.27 2.45 0.01; Ti(s) 0.31 -3.30 -0.21"}}, "run_times": ["a search for a fragment's poses with the learned potential PET-MAD (69 atoms): 235 s on 16 vCPUs (AMD EPYC).", "a search for a step's saddles with the learned potential PET-MAD (69 atoms): 351 s on 16 vCPUs (Intel Xeon).", "rev-vdW-DF2 search for a saddle and its ends in our DFT code, with the learned potential PET-MAD choosing the steps (69 atoms): 554 s on 16 vCPUs (Intel Xeon).", "rev-vdW-DF2 relaxation of a slab in our DFT code (64 atoms): 52 s on 16 vCPUs (Intel Xeon).", "rev-vdW-DF2 single point on a slab in our DFT code, with a search for lower electronic states, 3 runs (64 to 69 atoms): 60 to 227 s each on 16 vCPUs (AMD EPYC, Intel Xeon).", "r²SCAN+rVV10 single point on a slab in our DFT code, with a search for lower electronic states, 2 runs (64 to 69 atoms): 248 to 346 s each on 16 vCPUs (Intel Xeon).", "optB88-vdW single point on a slab in our DFT code, with a search for lower electronic states, 2 runs (64 to 69 atoms): 72 to 92 s each on 16 vCPUs (Intel Xeon).", "RPBE single point on a slab in our DFT code, with a search for lower electronic states, 2 runs (64 to 69 atoms): 32 to 77 s each on 16 vCPUs (Intel Xeon).", "searches for saddles and their ends with a learned potential, and not DFT (69 atoms): 22 s on one shared H100.", "rev-vdW-DF2 force constants of an adsorbate by finite differences in our DFT code (69 atoms): 223 s on 16 vCPUs (AMD EPYC)."]}